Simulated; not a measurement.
{"formula": "Al", "space_group": "I4/mmm", "property": "optical response and colour of a metal", "method": {"name": "r²SCAN", "program": "dft", "known_error": "In our tests on 21 metals, its reflectance near 633 nm missed the measured one by 4 percentage points in the median, but by 19 to 28 in copper, TiN and AuAl₂, and in an earlier test by 38 in VN."}, "notes": ["The spectrum is that of independent particles, without local fields or spin–orbit coupling. The free electrons' damping isn't calculated, but taken as 0.1 eV. The transitions between bands are smeared by 0.1 eV, and their lifetimes, which would smooth peaks and dips, are left out.", "A reflectance is a flat surface's at normal incidence, and the colour is that of its mirror reflection in daylight. They and ε are means over polarisations. The film is free-standing and has that mean ε, and the sunlight is AM1.5G. The sphere is far smaller than the wavelength, and a value for a range is a mean over photon energy.", "The lowest plasmon is taken as the first energy at which ε₁ rises through zero with an ε₂ under 2, or under 5 if that zero is sharp. The strongest peak of energy loss can lie far higher. Over 8 eV ε₁ often grazes zero, so the plasmon can be many eV wide, and another zero could have counted. Its energy hasn't been tested against measurement."], "caution": "The crystal's structure or ground state is in some doubt; see the notes after the results.", "structure": {"cell": {"a": 3.417, "c": 2.801}, "sites": [["Al", "2a", 0, 0, 0]], "relaxed_in": "r²SCAN", "starting_structure": "a calculated one from the Alexandria database"}, "values": {"unscreened_plasma_energy_of_free_electrons_eV": 13.27, "least_unscreened_plasma_energy_over_polarisations_eV": 12.1, "polarisation_of_plasmon_and_onset": "across c", "lowest_plasmon_eV": 15.83, "interband_onset_eV": null, "reflectance_percent": {"450 nm": 94, "550 nm": 94, "633 nm": 94, "650 nm": 94}, "permittivity_at_633_nm": {"ε1": -61, "ε2": 16}, "interband_ε2": {"0.5 eV": 37, "0.75 eV": 20, "1 eV": 24, "1.25 eV": 73, "1.5 eV": 39, "2 eV": 13, "3 eV": 3.9, "5 eV": 0.94}, "plasmonic_quality_−ε1/ε2_at_633_nm": 3.8, "colour_CIELAB": {"L*": 98, "a*": 0, "b*": 0, "C*": 0}, "sunlight_absorbed_by_an_opaque_piece_percent": 7, "daylight_through_a_10_nm_film_percent": 9, "width_of_hyperbolic_range_eV": 0.0, "absorption_of_a_small_sphere_in_water_um2_per_um3": {"400 to 700 nm": 1.7, "700 to 1350 nm": 0.59}, "mean_interband_ε2_from_800_to_2500_nm": 38}, "measured": ["Measured on Al (Fm-3m): plasma energy 14.98 eV.", "Measured on Al (Fm-3m): plasma energy 14.76 eV (Drude parameter).", "Measured on Al (Fm-3m): plasma energy 15 eV."], "ground_state": {"method": "r²SCAN", "program": "dft", "energy_above_hull_meV_per_atom": 94, "magnetic_order": "none"}, "notes_on_the_results": {"notes": ["The free electrons' plasma energy is 13.27 eV (13.8 across c and 12.1 along c). The plasmon is given for light polarised across c, where the crystal conducts best. With the transitions between bands, the lowest plasmon lies at 15.83 eV, where that polarisation's ε₁ rises through zero and ε₂, with the free electrons' part, is 0.05.", "Up to 8 eV, the mean ε₂ of the transitions between bands has local peaks of 37 at 0.5 eV and 79 at 1.3 eV. For light polarised across c, the ε₂ of the transitions between bands is already over 1 at 0.3 eV, the lowest energy that is looked at, so no onset is given. But it falls under 1 higher up. Counting only energies below 5 eV, it stays there longest from 4.36 eV, and that stretch lasts up to 22 eV, as far as is looked. A clear window, in which it stays under 1 just above the plasmon, is looked for only where the plasmon lies under 5 eV.", "At 633 nm, depending on the polarisation, it reflects 95% across c and 91% along c, a contrast of 4 points.", "The absorption of a small sphere of it in water has no strong, clear peak between 0.5 and 5 eV, but rises to 20 μm² per μm³ by 5 eV. The sphere's plasmon needs ε₁ near −3.5 and a small ε₂.", "The remaining notes are on the crystal's structure and ground state.", "Another structure of this formula, a measured one (COD 9012002) in space group Fm-3m, lies 93 meV per atom below the crystal."]}, "run_times": {"this_property": ["r²SCAN single point with independent-particle optics (1 atom, 16×16×16 k-mesh, 9 bands, k·p interpolation between the k-points): 15 s on 4 vCPUs (Intel Xeon)."]}}